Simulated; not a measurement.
{"material": "Hf₅Ga₃ on CdSe(000-1)", "family": "metallic compounds on III–V and II–VI semiconductors", "design": {"semiconductor": "CdSe", "face": "(000-1)", "contact": "Hf5Ga3"}, "name": "Hf₅Ga₃ on CdSe(000-1)", "semiconductor": "CdSe", "semiconductor_face": "(000-1)", "contact": "Hf5Ga3", "contact_structure": "relaxed from COD 1523286", "contact_space_group": "P6_3/mcm", "spin": "none, so any magnetic order is left out", "terminating_element": null, "segregated_element": null, "method": "Periodic cells of alternating semiconductor and contact, each with two interfaces and its own orientation of the contact, which takes the strain. The learned potential PET-MAD chose each cell's endings and arrangement. Our DFT code then relaxed all but the semiconductor's middle in r²SCAN (PAW, 480 eV). A barrier joins r²SCAN's Fermi level to the bulk's HSE06 band edges through the electrostatic potential in that middle, with spin–orbit coupling in the valence edge. It is the named face's, and the interface energy is the mean of that face's and the opposite one's. The interface energy is against the bulk semiconductor and the strained contact, whose strain energy is the learned potential's, at the chemical potentials given, which are in the middle of any range that is left free, and against the pure element for any added atoms. That with no reservoir has each cell at the potentials that favour it least, of those that the two crystals allow. A relaxation has settled once its forces are under 0.12 eV/Å and the next step promises under 0.03 eV, or once they are under 0.35 eV/Å and two steps have gained under 0.03 eV.", "check_against_measurements": {"summary": "This method failed its comparison with measurements on such contacts. Against 47 published barriers of cleanly laid contacts on III–V crystals, nearly all pure metals and two on an antimony-covered face, it was 0.30 eV off (root mean square), and 0.19 eV too low on average. The difference between two contacts on one crystal was 0.22 eV off, which is worse than the 0.17 eV of predicting none, though the difference between two semiconductors under one metal did beat that. These compounds, the ordered alloys and interface energies are unchecked. So these values are this method's, and aren't known to be a real contact's.", "properties": {}}, "notes": ["on this polar face the barrier is rough, as the potential's slope in the semiconductor's middle is followed in a straight line to the face", "every interface is clean and at 0 K; the search lets the outer 3 to 4 Å of each crystal mix, which for a reactive metal can take up most or all of the contact, as that may be only 11 Å thick", "the search is short and can miss the lowest arrangement, and the barriers have no image lowering or band bending", "the k-mesh is shifted to leave out the zone's centre, so states at a band's very edge aren't sampled; a negative barrier means that the Fermi level lies in the band, and its size is rough", "VASP supplied the band edges' small steps from the k-mesh to the true extrema, and the spin–orbit shift", "the search could add or remove outer atoms, so the element that meets the contact needn't be the one that usually ends this face", "the comparison with measurements above has no II–VI crystal; in a separate one, electron barriers on ZnS, ZnTe and CdTe were nearly 0.4 eV too low"], "caution": "Some of these results are doubtful; see the notes after them.", "electron_barrier_eV": -0.46, "hole_barrier_eV": 1.88, "hse06_band_gap_eV": 1.41, "interface_energy_J_per_m2": -0.68, "interface_energy_with_no_reservoir_J_per_m2": 0.08, "values_are": "means over the cells", "cells_without_a_result": 0, "barrier_standard_error_eV": 0.14, "barrier_standard_error_is": "from the 0.14 eV by which such a contact's cells usually scatter", "chemical_potentials_against_the_elements_eV": {"Cd": -0.76, "Se": -0.76, "Hf": -0.41, "Ga": -0.68}, "cells": [{"contact_face": "(0001)", "contact_strains_percent": [-5.4, -5.4], "area_angstrom2": 49.1, "formula": "Cd21Ga12Hf22Se26", "electron_barrier_eV": -0.46, "hole_barrier_eV": 1.88, "interface_energy_J_per_m2": -0.68, "rough_electron_barrier_at_the_opposite_face_eV": -0.16, "k_mesh": [4, 4, 1], "largest_force_eV_per_angstrom": 0.08, "relaxation_settled": true, "thickest_mixed_layer_angstrom": 0.0, "contact_atoms": 34, "contact_atoms_over_3.6_angstrom_from_the_semiconductors": 20, "structure_from_the_learned_potential": {"lattice_angstrom": [[6.519, 3.764, 0.0], [-6.519, 3.764, 0.0], [-2.102, -0.024, 40.729]], "species": ["Hf", "Hf", "Ga", "Ga", "Ga", "Hf", "Hf", "Hf", "Hf", "Hf", "Se", "Se", "Se", "Se", "Cd", "Cd", "Cd", "Se", "Se", "Se", "Cd", "Cd", "Cd", "Se", "Se", "Se", "Cd", "Cd", "Cd", "Se", "Se", "Se", "Cd", "Cd", "Cd", "Se", "Se", "Se", "Cd", "Cd", "Cd", "Se", "Se", "Se", "Cd", "Cd", "Cd", "Se", "Se", "Se", "Cd", "Cd", "Cd", "Se", "Se", "Se", "Se", "Hf", "Hf", "Hf", "Hf", "Ga", "Ga", "Ga", "Hf", "Hf", "Hf", "Ga", "Hf", "Ga", "Hf", "Ga", "Hf", "Hf", "Hf", "Ga", "Ga", "Hf", "Ga", "Hf", "Hf"], "cartesian_positions_angstrom": [[-4.587, 5.326, -16.298], [0.115, 5.559, -16.302], [0.327, 3.16, -15.06], [1.651, 6.903, -14.744], [-2.234, 6.073, -15.001], [2.699, 4.408, -14.601], [5.803, 4.488, -14.45], [-2.274, 3.303, -15.348], [2.562, 1.418, -13.087], [-0.388, 5.149, -13.168], [4.234, 5.869, -12.903], [-2.149, 5.406, -11.254], [0.587, 7.438, -12.096], [1.55, 3.682, -12.14], [-2.171, 3.803, -9.077], [-0.02, -0.048, -9.347], [2.21, 3.729, -9.411], [2.094, 1.271, -8.409], [-2.175, 1.246, -8.51], [0.095, 5.011, -8.404], [2.173, 1.255, -5.757], [-2.173, 1.255, -5.757], [0.0, 5.018, -5.757], [-2.173, 3.764, -4.877], [0.0, 0.0, -4.877], [2.173, 3.764, -4.877], [-2.173, 3.764, -2.212], [0.0, 0.0, -2.212], [2.173, 3.764, -2.212], [2.173, 1.255, -1.332], [-2.173, 1.255, -1.332], [0.0, 5.018, -1.332], [2.173, 1.255, 1.332], [-2.173, 1.255, 1.332], [0.0, 5.018, 1.332], [-2.173, 3.764, 2.212], [0.0, 0.0, 2.212], [2.173, 3.764, 2.212], [-2.173, 3.764, 4.877], [0.0, 0.0, 4.877], [2.173, 3.764, 4.877], [2.173, 1.255, 5.757], [-2.173, 1.255, 5.757], [0.0, 5.018, 5.757], [2.182, 1.189, 8.398], [-2.223, 1.321, 8.389], [0.036, 5.064, 8.39], [2.174, 3.731, 9.229], [-2.138, 3.793, 9.392], [6.481, 3.796, 9.342], [-2.92, 3.163, 11.848], [0.751, 6.96, 11.783], [2.134, 4.445, 11.802], [2.068, 2.025, 12.992], [-1.546, 3.7, 14.083], [5.881, 3.651, 14.042], [2.268, 5.092, 14.876], [-2.677, 5.939, 15.007], [0.353, 2.164, 15.14], [-2.705, 2.894, 16.515], [0.674, 6.536, 16.401], [4.844, 4.152, 16.682], [-0.336, 4.085, 17.098], [-4.319, 4.966, 16.888], [2.254, 3.972, 17.35], [-1.979, 5.735, 18.229], [-0.115, 1.663, 18.265], [-0.465, 7.05, 20.106], [-4.404, 3.397, 19.298], [-1.746, 3.281, 19.717], [3.664, 4.601, 20.088], [2.201, 2.375, 19.622], [0.635, 4.585, 20.029], [0.186, 1.847, 21.346], [-2.319, 5.366, 21.336], [-4.325, 4.86, 23.098], [-0.375, 3.969, 22.907], [-2.76, 2.652, 22.673], [4.854, 3.932, 22.587], [0.736, 6.415, 22.618], [2.27, 3.828, 23.31]]}, "structure_relaxed_in_r2scan": {"lattice_angstrom": [[6.519, 3.764, 0.0], [-6.519, 3.764, 0.0], [-2.084, 0.05, 40.889]], "species": ["Hf", "Hf", "Ga", "Ga", "Ga", "Hf", "Hf", "Hf", "Hf", "Hf", "Se", "Se", "Se", "Se", "Cd", "Cd", "Cd", "Se", "Se", "Se", "Cd", "Cd", "Cd", "Se", "Se", "Se", "Cd", "Cd", "Cd", "Se", "Se", "Se", "Cd", "Cd", "Cd", "Se", "Se", "Se", "Cd", "Cd", "Cd", "Se", "Se", "Se", "Cd", "Cd", "Cd", "Se", "Se", "Se", "Cd", "Cd", "Cd", "Se", "Se", "Se", "Se", "Hf", "Hf", "Hf", "Hf", "Ga", "Ga", "Ga", "Hf", "Hf", "Hf", "Ga", "Hf", "Ga", "Hf", "Ga", "Hf", "Hf", "Hf", "Ga", "Ga", "Hf", "Ga", "Hf", "Hf"], "cartesian_positions_angstrom": [[-4.631, 5.184, -16.357], [0.108, 5.673, -16.378], [0.272, 3.18, -15.269], [1.575, 6.838, -14.634], [-2.262, 5.986, -15.024], [2.654, 4.325, -14.59], [5.743, 4.488, -14.44], [-2.373, 3.191, -15.482], [2.636, 1.311, -13.036], [-0.456, 4.962, -13.174], [4.311, 6.175, -12.878], [-2.111, 5.448, -11.19], [0.498, 7.449, -12.129], [1.64, 3.686, -12.123], [-2.168, 3.781, -9.104], [-0.041, -0.088, -9.407], [2.228, 3.694, -9.425], [2.076, 1.235, -8.391], [-2.166, 1.235, -8.49], [0.116, 4.987, -8.379], [2.173, 1.255, -5.757], [-2.173, 1.255, -5.757], [0.0, 5.018, -5.757], [-2.173, 3.764, -4.877], [0.0, 0.0, -4.877], [2.173, 3.764, -4.877], [-2.173, 3.764, -2.212], [0.0, 0.0, -2.212], [2.173, 3.764, -2.212], [2.173, 1.255, -1.332], [-2.173, 1.255, -1.332], [0.0, 5.018, -1.332], [2.173, 1.255, 1.332], [-2.173, 1.255, 1.332], [0.0, 5.018, 1.332], [-2.173, 3.764, 2.212], [0.0, 0.0, 2.212], [2.173, 3.764, 2.212], [-2.173, 3.764, 4.877], [0.0, 0.0, 4.877], [2.173, 3.764, 4.877], [2.173, 1.255, 5.757], [-2.173, 1.255, 5.757], [0.0, 5.018, 5.757], [2.177, 1.189, 8.416], [-2.224, 1.297, 8.409], [0.031, 5.038, 8.408], [2.17, 3.716, 9.227], [-2.146, 3.773, 9.387], [6.481, 3.771, 9.335], [-2.93, 3.158, 11.872], [0.77, 7.014, 11.813], [2.146, 4.452, 11.856], [2.047, 1.973, 12.894], [-1.598, 3.68, 14.075], [5.935, 3.618, 14.066], [2.134, 4.754, 14.831], [-2.745, 5.971, 14.975], [0.414, 2.234, 15.114], [-2.7, 2.977, 16.512], [0.729, 6.577, 16.394], [4.88, 4.217, 16.554], [-0.313, 4.095, 17.166], [-4.305, 5.064, 16.966], [2.319, 4.11, 17.445], [-1.932, 5.862, 18.256], [-0.15, 1.613, 18.295], [-0.466, 7.105, 20.213], [-4.403, 3.417, 19.262], [-1.756, 3.326, 19.688], [3.648, 4.656, 20.175], [2.198, 2.409, 19.617], [0.598, 4.629, 20.036], [0.196, 1.95, 21.402], [-2.326, 5.377, 21.405], [-4.318, 4.921, 23.204], [-0.375, 4.012, 23.098], [-2.722, 2.698, 22.788], [4.846, 3.984, 22.596], [0.741, 6.45, 22.648], [2.262, 3.926, 23.568]]}}], "notes_on_the_results": {"notes": ["in cell 1 the two interfaces together are rich in the semiconductor's anions, as the search could choose among a face's endings and add atoms; a real contact with fewer to draw on could have another barrier", "at electron barriers under 0.16 eV the Fermi level is inside r²SCAN's own conduction band, whose electrons may hold the barrier up", "a negative interface energy may mean that the two crystals gain by reacting, or may come from where a free chemical potential was put in its range. The barrier is that of the arrangements found, and another search could give a different one", "the search could add or remove atoms at the chemical potentials given, as if from a reservoir, and the interface energy includes what that gained; had the two crystals been their only source, with pure elements left over, the same cells would give 0.08 J/m², or less if those elements reacted in turn", "the calculated gap is 0.2 to 0.4 eV narrower than the measured one"]}, "run_times": ["structure search with the learned potential PET-MAD (81 atoms): 623 s on 16 vCPUs (AMD EPYC).", "r²SCAN relaxation in our DFT code (81 atoms): 208 s on 16 vCPUs (AMD EPYC).", "r²SCAN single point in our DFT code (81 atoms): 425 s on 16 vCPUs (AMD EPYC)."]}